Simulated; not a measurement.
{"formula": "In2Te2Se", "space_group": "Cc", "property": "point defect", "of": {"defect": "Se vacancy"}, "method": {"name": "r²SCAN+rVV10 supercell at one k-point, searched from several starting structures in PBEsol, corrected for its size, and set against HSE06's band edges", "program": "VASP 6.6.1, with our DFT code for the band edges and the permittivity, and pydefect 0.10.1 for the correction", "known_error": "Seven anion vacancies' levels were 0.6 eV from measured ones on average; formation energies were 0.5 eV off for Schottky and Frenkel pairs, nearly all in halides, and a like calculation of neutral oxygen vacancies was 0.8 eV off."}, "notes": ["Charges from +2 to −2 were calculated, in a supercell of 50 atoms whose images lie 12.2 Å apart. There, at one mean-value k-point, away from Γ, VASP relaxed 13 defect structures with PBEsol, and then, with r²SCAN+rVV10, the best at each charge that the defect held. A relaxation stops, often at its first step in the second functional, once it is predicted to gain under 4 meV more in the first or 8 meV in the second, and that gain is counted. One that runs out of steps may have up to 50 meV left. The size correction (after Kumagai and Oba) uses a static permittivity of 10.8 to 15.1 by axis.", "The remaining notes are on the crystal's structure and ground state.", "The gap in r²SCAN+rVV10 is typically 20 to 30% too narrow, by our tests.", "With spin–orbit coupling a gap in r²SCAN+rVV10 is usually too narrow, so it needn't be nearer the real one than the gap without."], "caution": "Some of these results are doubtful; see the notes after them.", "values": {"host_band_gap_eV": 1.69, "stable_charges": [0, -1, -2], "transition_levels": [{"charges": "0/-1", "above_valence_band_eV": 1.48, "below_conduction_band_eV": 0.21}, {"charges": "-1/-2", "above_valence_band_eV": 1.55, "below_conduction_band_eV": 0.14}], "formation_energy_with_fermi_level_at_valence_band_top_eV": {"+2": 0.68, "0": 0.61, "-1": 2.1, "-2": 3.64}, "formation_energy_with_fermi_level_in_mid_gap_eV": 0.61, "growth_for_these_energies": {"favours_the_defect": "most", "chemical_potentials_from_elements_at_0_K_eV": {"Se": -0.7}, "in_equilibrium_with": ["the phases into which the crystal would decompose, in its place", "solid In₂Te₃ from our own calculations", "solid In₂Se₃ (structure by analogy)", "solid In₇Te₁₀ from the Materials Project"]}, "opposite_growth": {"chemical_potentials_from_elements_at_0_K_eV": {"Se": -0.44}, "in_equilibrium_with": ["the phases into which the crystal would decompose, in its place", "solid In₂Te₃ from our own calculations", "solid In₂Se₃ (structure by analogy)", "solid In₂Te₅ from the Materials Project"], "adds_to_formation_energy_eV": 0.26}, "unpaired_electrons": {"0": 0, "-1": 1, "-2": 0}, "capture_of_a_carrier": {"charge_before": -1, "captures": "hole", "zero_phonon_line_eV": 1.48, "relaxation_energy_eV": 0.34, "mean_phonon_energy_meV": 11, "huang_rhys_factor": 32.0, "classical_barrier_to_nonradiative_capture_eV": 0.96, "emission_peak_if_radiative_eV": 1.14, "emission_width_at_300_K_eV": 0.31}}, "structure": {"cell": {"a": 7.445, "b": 12.829, "c": 7.536, "beta": 109.44}, "sites": [["In", "4a", 0, 0.0895, 0], ["In", "4a", 0.046, 0.2575, 0.5094], ["Te", "4a", 0.1494, 0.2773, 0.9034], ["Te", "4a", 0.1939, 0.076, 0.3937], ["Se", "4a", 0.1397, 0.4185, 0.3629]], "relaxed_in": "r²SCAN+rVV10", "starting_structure": "a calculated one, made by putting other elements into a structure from the Materials Project or the Crystallography Open Database and relaxing it with the learned potential PET-OMat"}, "ground_state": {"method": "r²SCAN+rVV10", "program": "our DFT code", "energy_above_hull_meV_per_atom": 11, "magnetic_order": "none"}, "notes_on_the_results": {"notes": ["Aligned by the mean electrostatic potential, HSE06's valence-band top lies 0.24 eV below r²SCAN+rVV10's, and its conduction-band bottom 0.16 eV above r²SCAN+rVV10's, whose gap is 1.28 eV with the supercell's settings. These values leave out spin–orbit coupling, which narrows the ground state's gap by 0.17 eV. Unless it is said below, a deep level stays put while those edges move, so its depth changes by that edge's shift.", "No positive state was found to be stable in the gap (though the crossing (+2/0) lies only 0.03 eV inside the valence band).", "At a charge of 0, its 2 nearest In (at first 2.54 Å away) move about 0.4 Å inwards. At a charge of −1, with one unpaired electron and 70% of the atoms' spin on two In and two Te, its 2 nearest In (at first 2.54 Å away) move about 0.55 Å inwards. At a charge of −2, its 2 nearest In (at first 2.54 Å away) move about 0.65 Å inwards.", "At a charge of +2 it or the atoms near it can rearrange, but the best such structure that was found misses being stable by 0.06 eV where it comes nearest: one In atom nearby moves 1.0 Å away from the site, and then has 3 Te at 2.72 to 2.76 Å, while one other In atom moves 0.8 Å away from the site.", "These energies put the crystal 11 meV per atom above its competing phases of other formulas, which is within the functional's error, so it is taken as level with them, which narrows the chemical potentials' range or fixes them.", "At a charge of −1 the defect can capture a hole from the valence-band top, which frees 1.48 eV. The atoms then move, by 7.7 amu^½ Å in mass-weighted distance, and give 0.34 eV to phonons, so the emission peaks at 1.14 eV. Of that relaxation, 0.06 eV is the correction for the cell's size, mostly for the ions' polarisation beyond it. The motion and its forces are only those within the cell. By the forces that set off that motion, the phonons' mean energy is 11 meV, and so the Huang–Rhys factor is 32. That makes the band 0.14 eV wide at half its height in the cold, and 0.31 eV at 300 K. The two states' parabolas cross 0.96 eV up, which is the classical barrier to capture without light. Any error in HSE06's gap passes into these energies. Stiff modes rule the phonons' mean energy, so the Huang–Rhys factor is a lower bound. In our tests in GaN, this method's emission peaks were 0.15 to 0.9 eV too low.", "That near the conduction-band bottom, and at so high a charge, (−1/−2) may not lie in the gap at all, given the error of the correction for the cell's size. Not every starting structure settled in the search for a distortion that traps an electron at a charge of +2, so a lower state at a charge of +1 may have been missed.", "These further numbers aren't settled. At a charge of +1 the search for a trapped electron found one that is bound by 0.95 eV, but its level reached the gap's other edge, where this method can't follow it. The distortion that traps the electron costs 0.53 eV, so that its light would peak at 0.21 eV.", "The level (−1/−2) lies inside r²SCAN's own conduction band, and would leave the gap if it moved with that edge to HSE06's. The charge −1 is stable by only 0.03 eV, which is within this method's error, so it may not be stable at all. Only the nearest neighbours are listed, so longer bonds may be left out."]}, "run_times": {"this_property": ["Our DFT code, r²SCAN single point, 2 runs (10 atoms): 18 s (3×3×3 k-mesh) and 29 s (5×5×5 k-mesh) on 4 vCPUs.", "Our DFT code, r²SCAN single point with band energies, 3 runs (10 atoms): from 8 s (3×3×3 k-mesh, bands at 5 k-points) to 52 s (3×3×3 k-mesh, bands at 76 k-points) on 4 vCPUs, summing to 79 s.", "Our DFT code, HSE06 single point with band energies (10 atoms, 60 k-points, bands at 3 k-points): 2.7 min on 32 vCPUs (Intel Xeon).", "Our DFT code, r²SCAN DFPT Γ-point phonons, permittivity and Born charges with their ground state (10 atoms, 84 k-points, 135-point k-mesh for the density and further k-points of its own for the field's response): 7.0 min on 4 vCPUs (AMD EPYC).", "pydefect, finite-size charge corrections, 17 runs: 2 to 7 s each on 4 vCPUs, summing to 47 s.", "Its runs, timed or not, include those on the perfect crystal, and any on an element, but not those behind its hull of competing phases."]}}